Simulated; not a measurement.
{"formula": "Ca3Mn3N5", "space_group": "P-1", "property": "electric field gradients and quadrupole couplings", "method": {"name": "r²SCAN", "program": "dft", "known_error": "In our tests on 74 crystals, none a known magnet or with a U, 83 quadrupole couplings lay typically 10% from the measured ones, but small ones can be far off, and in four salts with nearly degenerate d orbitals Fe's Mössbauer splittings were mostly 1.6 to 3 times too large."}, "notes": ["The gradients are for atoms at rest. Vzz is the tensor's principal value of largest size. A coupling is the size of eQVzz/h, for the isotope's tabulated quadrupole moment Q (Stone, IAEA, INDC(NDS)-0833, 2021). A site's number counts its element's sites in the structure's order.", "The gradients are those of the magnetic state, whose order, uneven filling of the orbitals or slight distortion can give a site a gradient or an asymmetry that the structure's symmetry forbids. Where it makes a site's atoms differ, the largest is given. An NQR line leaves out the hyperfine field of that order, which would split it.", "The remaining notes are on the crystal's structure and ground state.", "r²SCAN can choose the wrong magnetic order, or give one to a crystal that really has none."], "caution": "Some of these results are doubtful; see the notes after them.", "values": {"sites": {"Ca1": {"Vzz_1e21_V_per_m2": -2.17, "asymmetry": 0.74, "isotope": "43Ca", "quadrupole_coupling_size_MHz": 2.14, "highest_NQR_line_MHz": 0.433}, "Ca2": {"Vzz_1e21_V_per_m2": 2.48, "asymmetry": 0.68, "isotope": "43Ca", "quadrupole_coupling_size_MHz": 2.45, "highest_NQR_line_MHz": 0.5}, "Ca3": {"Vzz_1e21_V_per_m2": 4.81, "asymmetry": 0.26, "isotope": "43Ca", "quadrupole_coupling_size_MHz": 4.74, "highest_NQR_line_MHz": 1.01}, "Mn1": {"Vzz_1e21_V_per_m2": -2.77, "asymmetry": 0.79, "Vzz_axis": "at 35° to its shortest bond (to N)", "isotope": "55Mn", "quadrupole_coupling_size_MHz": 22.1, "highest_NQR_line_MHz": 6.04}, "Mn2": {"Vzz_1e21_V_per_m2": -4.88, "asymmetry": 0.32, "Vzz_axis": "at 29° to its shortest bond (to N)", "isotope": "55Mn", "quadrupole_coupling_size_MHz": 39.0, "highest_NQR_line_MHz": 11.5}, "Mn3": {"Vzz_1e21_V_per_m2": -3.89, "asymmetry": 0.51, "Vzz_axis": "at 32° to its shortest bond (to N)", "isotope": "55Mn", "quadrupole_coupling_size_MHz": 31.0, "highest_NQR_line_MHz": 8.9}, "N1": {"Vzz_1e21_V_per_m2": -1.79, "asymmetry": 0.94, "isotope": "14N", "quadrupole_coupling_size_MHz": 0.885, "highest_NQR_line_MHz": 0.871}, "N2": {"Vzz_1e21_V_per_m2": 1.72, "asymmetry": 0.63, "isotope": "14N", "quadrupole_coupling_size_MHz": 0.849, "highest_NQR_line_MHz": 0.771}, "N3": {"Vzz_1e21_V_per_m2": -1.05, "asymmetry": 0.54, "isotope": "14N", "quadrupole_coupling_size_MHz": 0.52, "highest_NQR_line_MHz": 0.46}, "N4": {"Vzz_1e21_V_per_m2": -1.2, "asymmetry": 0.77, "isotope": "14N", "quadrupole_coupling_size_MHz": 0.595, "highest_NQR_line_MHz": 0.56}, "N5": {"Vzz_1e21_V_per_m2": -0.79, "asymmetry": 0.5, "isotope": "14N", "quadrupole_coupling_size_MHz": 0.389, "highest_NQR_line_MHz": 0.34}}}, "structure": {"cell": {"a": 5.728, "b": 6.801, "c": 8.321, "alpha": 106.86, "beta": 106.35, "gamma": 93.78}, "sites": [["Ca", "2i", 0.1458, 0.1792, 0.2001], ["Ca", "2i", 0.1652, 0.3735, 0.8798], ["Ca", "2i", 0.3046, 0.906, 0.5934], ["Mn", "2i", 0.2042, 0.452, 0.5691], ["Mn", "2i", 0.3839, 0.6374, 0.2782], ["Mn", "2i", 0.4021, 0.8206, 0.9699], ["N", "2i", 0.1085, 0.5529, 0.3729], ["N", "2i", 0.2789, 0.0279, 0.8917], ["N", "2i", 0.2084, 0.7251, 0.0734], ["N", "2i", 0.337, 0.2018, 0.5029], ["N", "2i", 0.4489, 0.6075, 0.7991]], "relaxed_in": "r²SCAN", "starting_structure": "a calculated one from the Alexandria database"}, "ground_state": {"method": "r²SCAN", "program": "dft", "energy_above_hull_meV_per_atom": 47, "magnetic_order": "antiferromagnetic"}, "notes_on_the_results": {"notes": ["By Löwdin's projections, Mn1's d orbitals hold 5.48 electrons, and dxy + dx²−y² − (dxz + dyz)/2 − dz² is +0.03, with z along the axis of Vzz; Mn2's d orbitals hold 5.46 electrons, and dxy + dx²−y² − (dxz + dyz)/2 − dz² is −0.02, with z along the axis of Vzz; Mn3's d orbitals hold 5.50 electrons, and dxy + dx²−y² − (dxz + dyz)/2 − dz² is −0.08, with z along the axis of Vzz. These counts move charge from anions to cations, so they compare only between sites with like neighbours, and to about 0.03 electron. A positive imbalance makes Vzz more positive, but uneven p orbitals, which aren't counted, often outweigh it.", "Where the asymmetry is near 1, Vzz's sign and axis say little.", "The remaining notes are on the crystal's structure and ground state.", "The crystal's relaxation moved far from the starting structure.", "Calculated moments can open a gap as narrow as this crystal's in one that is really a metal, as r²SCAN's do in TaSe₂, though a real gap may also be wider."]}, "run_times": {"this_property": ["r²SCAN single point with electric field gradients (44 atoms, 96 k-points, spin-polarised): 1.8 min on 16 vCPUs (AMD EPYC).", "r²SCAN single point (44 atoms, 96 k-points, spin-polarised): 2.6 min on 16 vCPUs (AMD EPYC).", "Together these used 69 vCPU-minutes."]}}